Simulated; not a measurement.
{"formula": "CuInGeSe4", "space_group": "I-4", "property": "lattice thermal conductivity", "of": {"temperature_K": 300}, "method": {"name": "the phonons' Boltzmann equation with three-phonon, four-phonon and isotope scattering, and wave-like tunnelling between branches, on forces from r²SCAN+rVV10", "program": "The DFT code, phono3py 4.13 and FourPhonon 1.3, with our own scripts for the force constants", "known_error": "In our test of r²SCAN near 300 K on 44 crystals that are bonded in three dimensions, it lay typically 13% above single crystals' measured values and 50% above polycrystals', and one in ten was off by a factor of 2."}, "notes": ["The crystal is taken as perfectly ordered, and any mixing of its elements on one kind of site, as in a solid solution, would usually lower the conductivity, and greatly if their masses differ widely.", "The conductivity is a mean over directions, for the perfect lattice as it is at 0 K, whether or not that survives to this temperature.", "The force constants were fitted to the forces in 206 randomly displaced supercells, with Born charges found by perturbation theory with r²SCAN.", "The strongest bonds set the cubic forces' share, which says little of a loosely held atom.", "The carriers' medians are weighted by the heat that each mode carries, and that of the free path needn't be the product of the other two. These medians follow whichever modes still carry the heat, so more scattering can raise them.", "Branches are counted from the lowest at each wavevector.", "The phonons' mesh has 1,694 wavevectors, and a listed mode's share of the heat is that of all its equivalent wavevectors together. The modes nearest Γ also stand for the longer waves that the mesh misses, so their shares, and those of the lowest frequencies, depend on the mesh.", "Tunnelling between branches is in the conductivity, and is left out of the shares of the heat and of the medians.", "The grains' walls are taken to scatter every phonon. The values by axis within one grain include tunnelling.", "Wavevectors q are in the reciprocal axes of the conventional cell.", "The remaining notes are on the crystal's structure and ground state.", "r²SCAN+rVV10 puts Cu's and Ag's filled d levels too high, so such a compound's gap is typically 0.6 to 1.1 eV too narrow, and can close."], "structure": {"cell": {"a": 5.744, "c": 10.655}, "sites": [["Cu", "2a", 0, 0, 0], ["In", "2b", 0, 0, 0.5], ["Ge", "2c", 0, 0.5, 0.25], ["Se", "8g", 0.2372, 0.232, 0.137]], "relaxed_in": "r²SCAN+rVV10", "starting_structure": "a calculated one from the Materials Project"}, "values": {"conductivity_W_per_m_K": 4.7, "conductivity_by_axis_W_per_m_K": {"a": 4.0, "b": 4.0, "c": 6.1}, "isotopically_pure_conductivity_W_per_m_K": 4.8, "conductivity_in_100_nm_grains_W_per_m_K": 2.5, "conductivity_by_axis_within_one_100_nm_grain_W_per_m_K": {"a": 2.1, "b": 2.1, "c": 3.2}, "frequency_below_which_heat_is_carried_in_100_nm_grains_cm-1": {"50%": 40, "90%": 70}, "percent_of_heat_by_the_lowest_three_branches_in_100_nm_grains": 84, "lattice_thermal_diffusivity_mm2_per_s": 3.0, "isochoric_heat_capacity_MJ_per_m3_K": 1.57, "heat_carriers": {"median_free_path_nm": 82, "median_speed_km_per_s": 1.8, "median_lifetime_ps": 37, "percent_of_heat_capacity_that_carries_half_the_heat": 0.9}, "frequency_below_which_heat_is_carried_cm-1": {"50%": 33, "90%": 57}, "percent_of_heat_by_frequency_cm-1": {"0 to 10": 6, "10 to 20": 21, "20 to 30": 18, "30 to 40": 23, "40 to 50": 18, "50 to 60": 6, "60 to 70": 3, "70 to 80": 2, "over 80": 3}, "percent_of_heat_by_branch": {"1": 38, "2": 28, "3": 25, "4": 2, "5": 2, "6": 2, "7 to 21": 3}, "modes_that_carry_the_most_heat": [{"branch": 1, "at": "q = (1/11, 0, 0)", "equivalent_wavevectors": 4, "frequency_cm-1": 10, "speed_km_per_s": 1.9, "lifetime_ps": 420, "percent_of_heat": 3.4}, {"branch": 3, "at": "q = (1/11, 0, 0)", "equivalent_wavevectors": 4, "frequency_cm-1": 17, "speed_km_per_s": 3.2, "lifetime_ps": 120, "percent_of_heat": 2.8}, {"branch": 3, "at": "q = (1/11, 0, 1/7)", "equivalent_wavevectors": 8, "frequency_cm-1": 26, "speed_km_per_s": 3.6, "lifetime_ps": 56, "percent_of_heat": 2.8}, {"branch": 2, "at": "q = (1/11, 0, 1/7)", "equivalent_wavevectors": 8, "frequency_cm-1": 16, "speed_km_per_s": 2.3, "lifetime_ps": 130, "percent_of_heat": 2.6}, {"branch": 3, "at": "q = (0, 0, 1/7)", "equivalent_wavevectors": 2, "frequency_cm-1": 15, "speed_km_per_s": 3.2, "lifetime_ps": 250, "percent_of_heat": 2.5}, {"branch": 1, "at": "q = (1/11, 0, 1/7)", "equivalent_wavevectors": 8, "frequency_cm-1": 10, "speed_km_per_s": 1.5, "lifetime_ps": 280, "percent_of_heat": 2.4}, {"branch": 1, "at": "q = (1/11, 1/11, 1/7)", "equivalent_wavevectors": 8, "frequency_cm-1": 14, "speed_km_per_s": 2.0, "lifetime_ps": 150, "percent_of_heat": 2.0}, {"branch": 2, "at": "q = (1/11, 0, 0)", "equivalent_wavevectors": 4, "frequency_cm-1": 13, "speed_km_per_s": 2.4, "lifetime_ps": 140, "percent_of_heat": 1.9}], "heat_capacity_weighted_anharmonic_linewidth_percent_of_frequency": 1.4, "cubic_forces_at_classical_thermal_displacements_percent_of_harmonic": 20, "four_phonon_percent_of_heat_carrying_phonons_scattering": 14, "tunnelling_percent_of_conductivity": 1}, "ground_state": {"method": "r²SCAN+rVV10", "program": "dft", "energy_above_hull_meV_per_atom": 0, "magnetic_order": "none"}, "notes_on_the_results": {"notes": ["The conductivity would be 17% higher without four-phonon scattering, and 1% lower in the relaxation-time approximation.", "Our own correction for the longest sound waves, which phono3py's mesh samples poorly, gives 11% of the conductivity.", "By the fitted force constants, the lowest optical mode at Γ is 65 cm⁻¹, with 59% of its kinetic energy on Se, 23% on Cu and 15% on In; and the lowest mode of the waves that double the cell, at q = (1/2, 0, 1/2), is 40 cm⁻¹, with 50% of its kinetic energy on Se, 24% on In, 14% on Ge and 11% on Cu. A mode can be low because its atoms are heavy, so these shares needn't show which atom is held most loosely.", "A separate calculation of its harmonic spectrum, by frozen waves, found no imaginary mode at its own wavevectors."]}, "run_times": {"this_property": ["Drawing of randomly displaced supercells: 2 s on 4 vCPUs (AMD EPYC).", "r²SCAN+rVV10 single point, 140 runs: from 7 s (21 atoms, 18 k-points) to 35 s (35 atoms, 16 k-points) on 16 vCPUs, summing to 31 min.", "r²SCAN+rVV10 single point, 70 runs: from 11 s (21 atoms, 9 k-points) to 29 s (28 atoms, 9 k-points) on 4 vCPUs (AMD EPYC), summing to 25 min.", "r²SCAN DFPT permittivity and Born charges with their ground state (7 atoms, 128 k-points, 9×9×9 k-mesh for the density and further k-points of its own for the field's response): 85 s on 16 vCPUs (AMD EPYC).", "phono3py and FourPhonon, phonon Boltzmann transport with three-phonon scattering and randomly sampled four-phonon processes, after a fit of force constants to given forces (7 atoms, 1,694 three-phonon q-points): 4.5 min on 16 vCPUs (AMD EPYC).", "Together these used 11 vCPU-hours."]}}